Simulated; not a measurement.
{"formula": "In2MoO4(TeO3)2", "space_group": "P2_1/c", "property": "relaxed structure and formation energy", "method": {"name": "r²SCAN+rVV10", "program": "dft", "known_error": "On layered crystals in our tests, it missed measured formation enthalpies by 0.08 eV per atom and volumes by 1.9% on average. Its competing phases and elements may have used any of our builds. Put on one zero, their energies agreed within 0.13 meV per atom in nine of ten, but about one magnetic run in fifty ended in another state."}, "notes": ["A learned potential took the relaxation's first steps, and DFT finished it. No distortion of lower symmetry was looked for, except any that an order of spins or orbitals brings, so the crystal may be unstable against one.", "The values with spin–orbit coupling rest on a further run, with no atom moved. All the others leave it out.", "The hull is built from a list of measured and predicted phases of these elements, in the same method. Most of those were relaxed by a learned potential and then loosely by DFT, which in a few left the potential's cell as it was.", "In our tests the cohesive energies of 22 transition metals missed by 0.4 eV per atom on average, and a compound carries its elements' errors in proportion.", "A label such as In1 counts that element's sites, in the structure's order.", "The formation energy is relative to fcc In, bcc Mo, trigonal Te and O₂ molecules.", "Our list of phases has no other structure of this formula, so none was compared.", "In a wide-gap oxide of Ti, V, Nb, Ta, Mo or W, the gap in r²SCAN+rVV10 is typically 0 to 15% below the measured edge of absorption, by our tests."], "values": {"formation_energy_eV_per_atom": -1.681, "energy_above_hull_meV_per_atom": 0, "cohesive_energy_eV_per_atom": 4.67, "band_gap_eV": 3.07, "gap_is_direct": false, "least_direct_gap_eV": 3.16, "density_g_per_cm3": 6.12, "volume_Å3_per_atom": 13.4, "magnetic_order": "none", "formation_energy_with_spin_orbit_eV_per_atom": -1.672, "band_gap_with_spin_orbit_eV": 3.06, "least_direct_gap_with_spin_orbit_eV": 3.15, "dimensions_of_bonding": 3, "is_polar": false, "nearest_neighbours_Å": {"Mo–O": 1.73, "Te–O": 1.91, "In–O": 2.11}, "neighbours": {"In1": "7 O at 2.12 to 2.49 Å [1 more O at 2.92 Å]", "In2": "6 O at 2.11 to 2.34 Å [InO₆ octahedron, uneven bonds, angles 72 to 107°]", "Mo": "4 O at 1.73 to 1.84 Å [MoO₄ tetrahedron, angles 103 to 117°]", "Te1 and Te2": "4 O (3 at 1.91 to 1.99 and 1 at 2.38 to 2.45 Å) [TeO₃ trigonal pyramid]", "O1, O2, O3 and O5": "1 Te at 1.94 to 1.99 Å and 2 In at 2.12 to 2.35 Å", "O4": "1 Mo at 1.84 Å, 1 In at 2.31 Å and 1 Te at 2.38 Å", "O6": "1 Mo at 1.82 Å and 2 In at 2.34 and 2.49 Å", "O7": "1 Te at 1.91 Å and 1 In at 2.11 Å (Te–O–In 118°)", "O8 and O10": "1 Mo at 1.73 to 1.74 Å", "O9": "2 Te at 1.91 and 2.45 Å and 1 In at 2.21 Å"}, "shortest_distances_of_other_pairs_Å": {"In–Mo": 3.58, "In–In": 3.6}, "lowest_mixture_of_other_formulas": [{"formula": "In2(TeO3)3", "space_group": "Pnma", "share_of_atoms": 0.544, "formation_energy_eV_per_atom": -1.445, "structure_is_from": "the Materials Project"}, {"formula": "Mo4O11", "space_group": "P2_1/c", "share_of_atoms": 0.25, "formation_energy_eV_per_atom": -2.121, "structure_is_from": "OQMD"}, {"formula": "In6TeO12", "space_group": "R-3", "share_of_atoms": 0.106, "formation_energy_eV_per_atom": -1.788, "structure_is_from": "the Materials Project"}, {"formula": "In2TeO6", "space_group": "P321", "share_of_atoms": 0.1, "formation_energy_eV_per_atom": -1.65, "structure_is_from": "the Materials Project"}], "energy_above_that_mixture_meV_per_atom": -11}, "measured": ["Measured at an unlisted temperature: a = 12.002 Å, b = 5.380 Å, c = 16.885 Å and β = 131.27° (Kong et al., Dalton Transactions, 2009; COD 7001534). The relaxed volume is 1.9% smaller. In the measured cell, the relaxed fractional coordinates put every atom within 0.08 Å of its measured place.", "Measured: volume 13.66 Å³/atom (293 K, diffraction)."], "structure": {"cell": {"a": 11.97, "b": 5.341, "c": 16.88, "beta": 131.83}, "sites": [["In", "4e", 0.0312, 0.2079, 0.1863], ["In", "4e", 0.1811, 0.7408, 0.1252], ["Mo", "4e", 0.3305, 0.7302, 0.3924], ["Te", "4e", 0.1879, 0.1945, 0.4657], ["Te", "4e", 0.3923, 0.2346, 0.7649], ["O", "4e", 0.0163, 0.1044, 0.9153], ["O", "4e", 0.0824, 0.0486, 0.3256], ["O", "4e", 0.1023, 0.5926, 0.9791], ["O", "4e", 0.189, 0.5306, 0.3732], ["O", "4e", 0.2067, 0.0759, 0.7186], ["O", "4e", 0.2549, 0.5687, 0.779], ["O", "4e", 0.2757, 0.0847, 0.134], ["O", "4e", 0.393, 0.5825, 0.9989], ["O", "4e", 0.3973, 0.5571, 0.2021], ["O", "4e", 0.48, 0.5783, 0.418]], "relaxed_in": "r²SCAN+rVV10", "before_relaxation": {"source": "a measured one from the Crystallography Open Database", "space_group": "P2_1/c", "cell": {"a": 12.002, "b": 5.38, "c": 16.885, "beta": 131.27}, "sites": [["In", "4e", 0.0291, 0.2062, 0.185], ["In", "4e", 0.1826, 0.7353, 0.1259], ["Mo", "4e", 0.3306, 0.7289, 0.3929], ["Te", "4e", 0.1836, 0.194, 0.463], ["Te", "4e", 0.3875, 0.2422, 0.7611], ["O", "4e", 0.0129, 0.1073, 0.9135], ["O", "4e", 0.0823, 0.0474, 0.3251], ["O", "4e", 0.1018, 0.5937, 0.9793], ["O", "4e", 0.1872, 0.5288, 0.3739], ["O", "4e", 0.2044, 0.087, 0.7158], ["O", "4e", 0.2566, 0.5755, 0.7791], ["O", "4e", 0.2771, 0.0717, 0.1331], ["O", "4e", 0.3908, 0.5814, 0.997], ["O", "4e", 0.3941, 0.5476, 0.2001], ["O", "4e", 0.4747, 0.5731, 0.4164]]}}, "notes_on_the_results": {"notes": ["Through its 7 O, In1 shares edges with 1 In and 2 Te, and corners with 4 In, 2 Mo and 2 Te. Through its 6 O, In2 shares edges with 1 In and 1 Te, and corners with 2 In (In–O–In 127 to 129°), 1 Mo and 4 Te. Through its 4 O, Mo shares corners with 3 In and 1 Te. Through its 4 O, Te1 shares edges with 2 In, and corners with 3 In and 1 Mo. Through its 4 O, Te2 shares an edge with 1 In, and corners with 3 In and 2 Te (Te–O–Te 131°).", "The strongest bonds, judged by their lengths, form a three-dimensional network, which would be layers without the Te–O bonds of 2.45 Å or more.", "The relaxed crystal is itself among the listed phases, one from the Materials Project, and the Materials Project or the COD lists a sample in its space group.", "No moments survive from a start with parallel spins.", "The band gap is indirect, from the zone-boundary point k = (0.5, 0.5, 0) to Γ. The least direct gap lies at a point near k = (0.1, 0.03, 0.12). Here k is in the reciprocal axes of the conventional cell."]}, "run_times": {"relaxation_and_ground_state": ["The learned potential PET-MAD, first guess at the structure, which DFT may not use (60 atoms): 25 s on 4 vCPUs (AMD EPYC).", "r²SCAN+rVV10 single point, 3 runs (60 atoms): from 13 s (8 k-points) to 49 s (60 k-points) on 16 vCPUs (AMD EPYC), summing to 91 s.", "r²SCAN+rVV10 relaxation (60 atoms, 12 k-points, 9 steps): 54 s on 16 vCPUs (AMD EPYC).", "r²SCAN+rVV10 single point with band energies, 3 runs (60 atoms, 12 k-points): from 22 s (bands at 20 k-points) to 46 s (bands at 46 k-points) on 16 vCPUs (AMD EPYC), summing to 1.8 min.", "r²SCAN+rVV10+SOC single point with band energies (60 atoms, 8 k-points, bands at 13 k-points): 93 s on 16 vCPUs (AMD EPYC).", "Together these used 93 vCPU-minutes."]}}